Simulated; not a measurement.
{"formula": "MnZnSn4", "space_group": "I4/mcm", "property": "relaxed structure and formation energy", "method": {"name": "r²SCAN", "program": "dft", "known_error": "On magnetic metals in our tests, it missed measured formation enthalpies by 0.08 eV per atom and volumes by 2% on average. Its competing phases and elements may have used any of our builds. Put on one zero, their energies agreed within 0.13 meV per atom in nine of ten, but about one magnetic run in fifty ended in another state."}, "notes": ["A learned potential took the relaxation's first steps, and DFT finished it. No distortion of lower symmetry was looked for, except any that an order of spins or orbitals brings, so the crystal may be unstable against one.", "The values with spin–orbit coupling rest on a further run, with no atom moved and the spins started along c. All the others leave it out.", "The hull is built from a list of measured and predicted phases of these elements, in the same method. Most of those were relaxed by a learned potential and then loosely by DFT, which in a few left the potential's cell as it was.", "In our tests the cohesive energies of 22 transition metals missed by 0.4 eV per atom on average, and a compound carries its elements' errors in proportion.", "The states at the Fermi level are averaged over about 0.1 eV.", "Our list of phases has no other structure of this formula, so none was compared.", "r²SCAN puts grey tin, the reference for Sn, about 0.1 eV per atom too far below white tin, the metal (against the real difference in Mehl et al., arXiv:2010.07168). So a metal's formation energy can be about 0.1 eV too high for each Sn atom, as our fit to measured intermetallics also finds, with a wide scatter. That changes its energy above the hull only where elemental Sn is a competing phase.", "r²SCAN can give a metal moments that are too large, or that the real one lacks, and can choose the wrong order."], "values": {"formation_energy_eV_per_atom": 0.1, "energy_above_hull_meV_per_atom": 138, "cohesive_energy_eV_per_atom": 2.86, "band_gap_eV": 0.0, "states_at_fermi_level_per_eV_per_atom": 0.48, "unenhanced_sommerfeld_coefficient_mJ_per_K2_per_mol_of_atoms": 1.14, "density_g_per_cm3": 7.38, "volume_Å3_per_atom": 22.32, "magnetic_order": "antiferromagnetic", "kind_of_order_is_decided_in_this_method": true, "net_moment_μB_per_formula_unit": 0.0, "formation_energy_with_spin_orbit_eV_per_atom": 0.104, "band_gap_with_spin_orbit_eV": 0.0, "states_at_fermi_level_with_spin_orbit_per_eV_per_atom": 0.49, "dimensions_of_bonding": 3, "is_polar": false, "nearest_neighbours_Å": {"Mn–Zn": 2.81, "Mn–Sn": 2.9}, "neighbours": {"Mn": "2 Zn at 2.81 Å and 8 Sn at 2.90 Å", "Zn": "2 Mn at 2.81 Å and 8 Sn at 3.02 Å", "Sn": "2 Mn at 2.90 Å, 2 Zn at 3.02 Å and 5 Sn at 3.05 to 3.36 Å"}, "lowest_mixture_of_other_formulas": [{"formula": "Sn", "share_of_atoms": 0.667}, {"formula": "MnZn", "space_group": "Pm-3m", "share_of_atoms": 0.333, "formation_energy_eV_per_atom": -0.111, "structure_is_from": "the Materials Project"}], "energy_above_that_mixture_meV_per_atom": 138}, "structure": {"cell": {"a": 6.902, "c": 11.245}, "sites": [["Mn", "4a", 0, 0, 0.25], ["Zn", "4c", 0, 0, 0], ["Sn", "16l", 0.157, 0.657, 0.1358]], "relaxed_in": "r²SCAN", "before_relaxation": {"source": "a calculated one from the Alexandria database", "space_group": "I4/mcm", "cell": {"a": 6.816, "c": 10.928}, "sites": [["Mn", "4a", 0, 0, 0.25], ["Zn", "4c", 0, 0, 0], ["Sn", "16l", 0.1582, 0.6582, 0.1399]]}}, "notes_on_the_results": {"notes": ["The formation energy is relative to antiferromagnetic δ-Mn (lower in r²SCAN than its usual form), hcp Zn and grey Sn."]}, "run_times": {"relaxation_and_ground_state": ["The learned potential PET-OMat, first guess at the structure, which DFT may not use (12 atoms): 9 s on 4 vCPUs (AMD EPYC).", "r²SCAN single point, 4 runs (12 atoms, spin-polarised): from 22 s (32 k-points) to 36 s (200 k-points, light settings) on 4 vCPUs (Intel Xeon), summing to 1.9 min.", "r²SCAN single point, 7 runs (spin-polarised): from 10 s to 42 s (both of those: 24 atoms, 108 k-points, light settings) on 16 vCPUs, summing to 2.0 min.", "r²SCAN relaxation, 3 runs (12 atoms, spin-polarised): from 22 s (144 k-points, 7 steps) to 39 s (300 k-points, 5 steps) on 16 vCPUs, summing to 84 s.", "r²SCAN single point with band energies (12 atoms, 300 k-points, bands at 90 k-points, spin-polarised): 56 s on 16 vCPUs (Intel Xeon).", "r²SCAN single point with density of states (12 atoms, 75 k-points, 600-point k-mesh for the density of states, spin-polarised): 26 s on 16 vCPUs (Intel Xeon).", "r²SCAN+SOC single point with density of states (12 atoms, 75 k-points, 600-point k-mesh for the density of states): 56 s on 16 vCPUs (Intel Xeon).", "Together these used 1.7 vCPU-hours."]}}